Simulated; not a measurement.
{"formula": "CdPtSbO6", "space_group": "P-31c", "property": "relaxed structure and formation energy", "method": {"name": "r²SCAN", "program": "our DFT code", "known_error": "On oxides and halides in our tests, it missed measured formation enthalpies by 0.07 eV per atom and volumes by 1% on average. Its competing phases and elements may have used any of our builds. Put on one zero, their energies agreed within 0.13 meV per atom in nine of ten, but about one magnetic run in fifty ended in another state."}, "notes": ["A learned potential took the relaxation's first steps, and DFT finished it. No distortion of lower symmetry was looked for, except any that an order of spins or orbitals brings, so the crystal may be unstable against one.", "The values with spin–orbit coupling rest on a further run, with no atom moved and the spins started along c. All the others leave it out. In our tests on six compounds, our DFT code and VASP differed by 0.01 eV per atom on average in the coupling's effect on the formation energy.", "The hull is built from a list of measured and predicted phases of these elements, in the same method. Most of those were relaxed by a learned potential and then loosely by DFT, which in a few left the potential's cell as it was.", "In our tests the cohesive energies of 22 transition metals missed by 0.4 eV per atom on average, and a compound carries its elements' errors in proportion.", "The states at the Fermi level are averaged over about 0.1 eV.", "The formation energy is relative to hcp Cd, fcc Pt, rhombohedral Sb and O₂ molecules.", "Our list of phases has no other structure of this formula, so none was compared.", "Without a U, r²SCAN can turn an insulating oxide or halide with moments into a metal.", "r²SCAN can give a metal moments that are too large, or that the real one lacks, and can choose the wrong order."], "caution": "Some of these results are doubtful; see the notes after them.", "structure": {"cell": {"a": 5.248, "c": 9.483}, "sites": [["Cd", "2b", 0, 0, 0], ["Pt", "2c", "1/3", "2/3", 0.25], ["Sb", "2d", "2/3", "1/3", 0.25], ["O", "12i", 0.0027, 0.3638, 0.1375]], "relaxed_in": "r²SCAN", "before_relaxation": {"source": "a calculated one from the Alexandria database", "space_group": "P-31c", "cell": {"a": 5.322, "c": 9.647}, "sites": [["Cd", "2b", 0, 0, 0], ["Pt", "2c", "1/3", "2/3", 0.25], ["Sb", "2d", "2/3", "1/3", 0.25], ["O", "12i", 0.0029, 0.3652, 0.1374]]}}, "values": {"formation_energy_eV_per_atom": -1.084, "energy_above_hull_meV_per_atom": 72, "cohesive_energy_eV_per_atom": 4.01, "band_gap_eV": 0.0, "states_at_fermi_level_per_eV_per_atom": 0.41, "unenhanced_sommerfeld_coefficient_mJ_per_K2_per_mol_of_atoms": 0.97, "density_g_per_cm3": 7.71, "volume_Å3_per_atom": 12.57, "magnetic_order": "ferromagnetic", "kind_of_order_is_decided_in_this_method": true, "net_moment_μB_per_formula_unit": 1.0, "formation_energy_with_spin_orbit_eV_per_atom": -1.094, "band_gap_with_spin_orbit_eV": 0.0, "states_at_fermi_level_with_spin_orbit_per_eV_per_atom": 0.59, "dimensions_of_bonding": 3, "is_polar": false, "nearest_neighbours_Å": {"Pt–O": 1.98, "Sb–O": 2.0, "Cd–O": 2.31}, "neighbours": {"Cd": "6 O at 2.31 Å [CdO₆ octahedron]", "Pt": "6 O at 1.98 Å [PtO₆ octahedron, angles 81 to 94°]", "Sb": "6 O at 2.00 Å [SbO₆ octahedron, angles 80 to 94°]", "O": "1 Pt at 1.98 Å, 1 Sb at 2.00 Å (Pt–O–Sb 99°) and 1 Cd at 2.31 Å"}, "shortest_distances_of_other_pairs_Å": {"Pt–Sb": 3.03, "Cd–Pt": 3.85, "Cd–Sb": 3.85}, "lowest_mixture_of_other_formulas": [{"formula": "Cd2Sb2O7", "space_group": "Fd-3m", "share_of_atoms": 0.611, "formation_energy_eV_per_atom": -1.547, "structure_is_from": "the Materials Project"}, {"formula": "PtO2", "space_group": "Pnnm", "share_of_atoms": 0.333, "formation_energy_eV_per_atom": -0.625, "structure_is_from": "the Materials Project"}, {"formula": "O2", "space_group": "C2/m", "share_of_atoms": 0.056, "formation_energy_eV_per_atom": -0.028, "structure_is_from": "the Materials Project"}], "energy_above_that_mixture_meV_per_atom": 72}, "notes_on_the_results": {"notes": ["Through its 6 O, Cd shares corners with 6 Pt and 6 Sb. Through its 6 O, Pt shares edges with 3 Sb, and corners with 6 Cd. Through its 6 O, Sb shares edges with 3 Pt, and corners with 6 Cd.", "The Pt ions lie on a symmetry axis and, by a rough count from the net moment, may have their d level partly filled. Uniform strains that split it led to no clearly lower state, but no run started from a Jahn–Teller distortion that alternates from ion to ion. So r²SCAN could have missed a gap that needs such a distortion, or an order of the orbitals or charges.", "Spin–orbit coupling's change in the states at the Fermi level is so large that it may come from a sharp peak in the density of states, and is then unreliable."]}, "run_times": {"relaxation_and_ground_state": ["The learned potential PET-MAD, first guess at the structure, which DFT may not use (18 atoms): 15 s on 4 vCPUs (Intel Xeon).", "Our DFT code, r²SCAN single point, 6 runs (18 atoms): from 13 s (108 k-points, light settings) to 60 s (108 k-points, spin-polarised, light settings) on 4 vCPUs (Intel Xeon), summing to 2.8 min.", "Our DFT code, r²SCAN single point, 8 runs (spin-polarised): from 9 s (18 atoms, 75 k-points, light settings) to 37 s (36 atoms, 54 k-points, light settings) on 16 vCPUs, summing to 3.0 min.", "Our DFT code, r²SCAN relaxation, 3 runs (18 atoms, spin-polarised): from 46 s (196 k-points, 6 steps) to 65 s (180 k-points, 9 steps) on 16 vCPUs (Intel Xeon), summing to 2.7 min.", "Our DFT code, r²SCAN single point with band energies, 2 runs (18 atoms, 600 k-points, spin-polarised): 32 s (bands at 39 k-points) and 47 s (bands at 144 k-points) on 16 vCPUs (Intel Xeon).", "Our DFT code, r²SCAN single point with density of states (18 atoms, 108 k-points, 864-point k-mesh for the density of states, spin-polarised): 22 s on 16 vCPUs (Intel Xeon).", "Our DFT code, r²SCAN+SOC single point with density of states (18 atoms, 108 k-points, 864-point k-mesh for the density of states): 51 s on 16 vCPUs (Intel Xeon).", "Together these used 2.4 vCPU-hours."]}}